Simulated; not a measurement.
{"formula": "Nb3Au2", "space_group": "I4/mmm", "property": "barrier to an atom's migration", "of": {"atom": "Nb", "mechanism": "vacancy", "path": "the easiest"}, "method": {"name": "a search for hops in the learned potential PET-MAD, which gave no path to be calculated in r²SCAN", "program": "UPET 0.3.1 and ASE 3.30", "known_error": "For vacancies in eight pure metals in our tests, plain r²SCAN missed measured barriers by 0.12 eV on average."}, "notes": ["Within one search, any second potential only recalculates the energies, with no atom moved, and its figures aren't given here.", "The values leave out spin–orbit coupling."], "caution": "Some of these results are doubtful; see the notes after them.", "values": {"barrier_eV": null}, "structure": {"cell": {"a": 3.403, "c": 15.278}, "sites": [["Nb", "2a", 0, 0, 0], ["Nb", "4e", 0, 0, 0.3999], ["Au", "4e", 0, 0, 0.1994]], "relaxed_in": "r²SCAN", "starting_structure": "a measured one from the Crystallography Open Database"}, "ground_state": {"method": "r²SCAN", "program": "dft", "energy_above_hull_meV_per_atom": 0, "magnetic_order": "none"}, "notes_on_the_results": {"notes": ["No barrier is given, since in the learned potential PET-MAD an atom of Au leaves its own site and fills the vacancy, which is then no longer one of Nb.", "The search ran in the learned potential PET-MAD, in a supercell of 45 atoms that repeats every 10.2 Å, with the crystal's lattice held. The vacancy and its saddles were then relaxed again in a cell of 270 atoms (17.9 Å), whose energies are given.", "The vacancy is lowest at Nb2 (1 atom of Au has moved 2.8 Å). It is 0.66 eV higher at Nb1.", "Energies are counted from the vacancy's lowest form. The vacancy's lowest hop is one from Nb2 to Nb1, of 2.85 Å, with its saddle at 1.44 eV. Of 9 candidate hops, 1 was followed to a saddle.", "As the potential relaxes them, without DFT, the hops that it followed to a saddle cross the crystal in the ab plane at 1.44 eV, which fails a check and may be far off. That figure doesn't count as a value. Every barrier, place, length and energy here, but the perfect crystal's, comes from structures that the learned potential relaxed and DFT didn't."]}, "run_times": {"this_property": ["The learned potential PET-MAD, relaxations and nudged elastic bands for a vacancy's hops, then single points of the smaller cell in PET-OMat (44 atoms, at least 1 path, minima and saddles relaxed again with 269 atoms): 11 min on 16 vCPUs (AMD EPYC)."]}}